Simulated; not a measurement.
{"formula": "V2O3F", "space_group": "Imma", "property": "infrared spectrum", "method": {"name": "r²SCAN+U (U = 1 eV on V), from the harmonic vibrations at Γ and the Born charges, with those charges from Berry phases, and with the electronic permittivity in HSE06", "program": "dft", "known_error": "In our tests of r²SCAN on 200 measured infrared and Raman lines of 41 crystals, half of the frequencies were within 1.6% and nine in ten within 7%, soft ones worst, but no intensity was compared with a measurement; none of those tests was on a magnet."}, "notes": ["In our tests HSE06's electronic permittivity was 5% below the measured one in MnO, and 7 to 25% below PBEsol+U's in four oxides.", "By symmetry, the optical modes are 4Ag + 2B1g + 4B2g + 5B3g, seen in Raman spectra alone; 6B1u + 4B2u + 6B3u, seen in infrared spectra alone; and 2Au, seen in neither.", "Only a few kinds of bond are examined in naming a mode's motion, so it may also stretch others.", "The lines are at their harmonic, transverse frequencies. Stability away from Γ wasn't calculated. Intensities are areas, averaged over directions and for a mole of the formula as it's written. A relative one has the largest as 100, and is null where symmetry forbids the line. Brackets give the direction of the field that is absorbed. Only the main shares of the kinetic energy are given.", "The remaining notes are on the crystal's structure and ground state.", "In our tests on oxides, the gap in r²SCAN with a U missed measured ones by 0.5 eV on average, and was about as often too wide as too narrow.", "r²SCAN+U can choose the wrong magnetic order, or give one to a crystal that really has none."], "caution": "Some of these results are doubtful; see the notes after them.", "values": {"infrared_active_lines": 16, "strongest_line_cm-1": 522, "its_intensity_km_per_mol": 1398, "total_intensity_km_per_mol": 6840, "highest_polar_longitudinal_frequency_cm-1": 866, "lines": [{"frequency_cm-1": 128, "symmetry": "B3g", "relative_intensity": null, "raman_active": true, "kinetic_energy": "O 51%, F 48%"}, {"frequency_cm-1": 158, "symmetry": "B3u (∥ a)", "relative_intensity": 0, "raman_active": false, "kinetic_energy": "V 51%, O 33%, F 16%"}, {"frequency_cm-1": 168, "symmetry": "B3g", "relative_intensity": null, "raman_active": true, "kinetic_energy": "O 54%, V 25%, F 21%"}, {"frequency_cm-1": 205, "symmetry": "B3u (∥ a)", "relative_intensity": 3, "raman_active": false, "kinetic_energy": "V 84%"}, {"frequency_cm-1": 240, "symmetry": "B1u (∥ c)", "relative_intensity": 4, "raman_active": false, "kinetic_energy": "V 49%, F 40%"}, {"frequency_cm-1": 247, "symmetry": "B2u (∥ b)", "relative_intensity": 0, "raman_active": false, "kinetic_energy": "F 82%"}, {"frequency_cm-1": 270, "symmetry": "Ag", "relative_intensity": null, "raman_active": true, "kinetic_energy": "V 83%"}, {"frequency_cm-1": 274, "symmetry": "B1g", "relative_intensity": null, "raman_active": true, "kinetic_energy": "O 100%"}, {"frequency_cm-1": 277, "symmetry": "Au", "relative_intensity": null, "raman_active": false, "kinetic_energy": "V 91%"}, {"frequency_cm-1": 282, "symmetry": "B3g", "relative_intensity": null, "raman_active": true, "kinetic_energy": "V 72%, O 22%"}, {"frequency_cm-1": 284, "symmetry": "B3u (∥ a)", "relative_intensity": 12, "raman_active": false, "kinetic_energy": "O 58%, V 42%"}, {"frequency_cm-1": 296, "symmetry": "B2u (∥ b)", "relative_intensity": 33, "raman_active": false, "kinetic_energy": "O 72%, V 22%"}, {"frequency_cm-1": 309, "symmetry": "B1u (∥ c)", "relative_intensity": 44, "raman_active": false, "kinetic_energy": "O 57%, V 42%"}, {"frequency_cm-1": 367, "symmetry": "B3g", "relative_intensity": null, "raman_active": true, "kinetic_energy": "O 76%, F 23%"}, {"frequency_cm-1": 372, "symmetry": "Ag", "relative_intensity": null, "raman_active": true, "kinetic_energy": "F 88%"}, {"frequency_cm-1": 376, "symmetry": "B2g", "relative_intensity": null, "raman_active": true, "kinetic_energy": "F 94%"}, {"frequency_cm-1": 398, "symmetry": "B2u (∥ b)", "relative_intensity": 27, "raman_active": false, "kinetic_energy": "V 83%, O 17%"}, {"frequency_cm-1": 424, "symmetry": "B2g", "relative_intensity": null, "raman_active": true, "kinetic_energy": "O 50%, V 49%"}, {"frequency_cm-1": 427, "symmetry": "B3u (∥ a)", "relative_intensity": 30, "raman_active": false, "kinetic_energy": "F 64%, V 28%"}, {"frequency_cm-1": 448, "symmetry": "B1u (∥ c)", "relative_intensity": 2, "raman_active": false, "kinetic_energy": "V 70%, O 26%"}, {"frequency_cm-1": 463, "symmetry": "B3u (∥ a)", "relative_intensity": 84, "raman_active": false, "kinetic_energy": "O 73%, V 23%", "motion": "stretches V–O"}, {"frequency_cm-1": 466, "symmetry": "B1u (∥ c)", "relative_intensity": 26, "raman_active": false, "kinetic_energy": "V 47%, F 42%"}, {"frequency_cm-1": 469, "symmetry": "B2g", "relative_intensity": null, "raman_active": true, "kinetic_energy": "V 49%, O 48%", "motion": "stretches V–O"}, {"frequency_cm-1": 481, "symmetry": "B3g", "relative_intensity": null, "raman_active": true, "kinetic_energy": "O 98%", "motion": "stretches V–O"}, {"frequency_cm-1": 483, "symmetry": "B1g", "relative_intensity": null, "raman_active": true, "kinetic_energy": "O 100%", "motion": "stretches V–O"}, {"frequency_cm-1": 492, "symmetry": "B3u (∥ a)", "relative_intensity": 10, "raman_active": false, "kinetic_energy": "O 87%", "motion": "stretches V–O"}, {"frequency_cm-1": 513, "symmetry": "Au", "relative_intensity": null, "raman_active": false, "kinetic_energy": "O 91%", "motion": "stretches V–O"}, {"frequency_cm-1": 522, "symmetry": "B2u (∥ b)", "relative_intensity": 100, "raman_active": false, "kinetic_energy": "O 70%, V 29%", "motion": "stretches V–O"}, {"frequency_cm-1": 527, "symmetry": "B1u (∥ c)", "relative_intensity": 26, "raman_active": false, "kinetic_energy": "O 79%, V 21%", "motion": "stretches V–O"}, {"frequency_cm-1": 605, "symmetry": "Ag", "relative_intensity": null, "raman_active": true, "kinetic_energy": "O 86%", "motion": "stretches V–O"}, {"frequency_cm-1": 655, "symmetry": "B2g", "relative_intensity": null, "raman_active": true, "kinetic_energy": "O 97%", "motion": "stretches V–O"}, {"frequency_cm-1": 661, "symmetry": "B1u (∥ c)", "relative_intensity": 87, "raman_active": false, "kinetic_energy": "O 86%", "motion": "stretches V–O"}, {"frequency_cm-1": 726, "symmetry": "Ag", "relative_intensity": null, "raman_active": true, "kinetic_energy": "O 96%", "motion": "stretches V–O"}]}, "structure": {"cell": {"a": 5.929, "b": 6.29, "c": 6.759}, "sites": [["V", "4c", 0.25, 0.25, 0.25], ["V", "4e", 0, 0.25, 0.7044], ["O", "4e", 0, 0.25, 0.4443], ["O", "8g", 0.25, 0.5566, 0.25], ["F", "4e", 0, 0.25, 0.0477]], "relaxed_in": "r²SCAN+U (U = 1 eV on V)", "starting_structure": "a calculated one from the Materials Project"}, "ground_state": {"method": "r²SCAN+U", "program": "dft", "energy_above_hull_meV_per_atom": 0, "magnetic_order": "ferromagnetic"}, "notes_on_the_results": {"notes": ["The second strongest line, at 661 cm⁻¹, is 87% as strong as the strongest, so a small error could make them change places.", "The Born charges, as means over directions and each element's atoms, are 4.33 for V, −2.46 for O and −1.28 for F. A line's dipole needn't follow from the mean Born charges, since their principal values run from 2.50 to 5.72 for V, from −4.97 to −0.96 for O and from −1.84 to −0.51 for F.", "The remaining notes are on the crystal's structure and ground state.", "The gap depends on the magnetic order: on the k-points of the final runs in r²SCAN+U, an order with opposed spins at +1.6 meV per V has a gap about 0.8 eV wider than the given order's."]}, "run_times": {"this_property": ["r²SCAN+U finite-difference Γ-point phonons with their ground state (12 atoms, 288 k-points, spin-polarised): 3.9 min on 16 vCPUs (AMD EPYC).", "r²SCAN+U single point with Berry-phase polarisation, 7 runs (12 atoms, 7×7×7 k-mesh, spin-polarised): 30 to 51 s each on 4 vCPUs (AMD EPYC), summing to 5.2 min.", "r²SCAN+U single point with Berry-phase polarisation, 8 runs (12 atoms, 7×7×7 k-mesh, spin-polarised): 22 to 43 s each on 16 vCPUs (AMD EPYC), summing to 4.5 min.", "HSE06 single point (12 atoms, 4×4×4 k-mesh, spin-polarised): 2.1 min on 16 vCPUs (AMD EPYC).", "HSE06 DFPT permittivity and Born charges with their ground state (12 atoms, 4×4×4 k-mesh, further k-points of its own for the field's response, spin-polarised): 2.2 min on 32 vCPUs (AMD EPYC).", "Together these used 4.3 vCPU-hours."]}}